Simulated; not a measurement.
{"formula": "KAgSiAs2", "space_group": "Cmme", "property": "band gap", "method": {"name": "HSE06, without phonons or spin–orbit coupling, but for the values that name the coupling", "program": "dft", "known_error": "In our tests on 80 compounds of Cu or Ag, HSE06 missed the measured gap by 0.35 eV on average, and was usually too narrow."}, "notes": ["HSE06's band edges were sought on its k-mesh, at points where the ground state's bands lie at or near their edges, and where its own levels pointed to a narrower gap. So a place that symmetry doesn't fix is usually taken from those bands, and is only rough.", "Coordinates of k are in the reciprocal axes of the conventional cell."], "values": {"band_gap_eV": 0.93, "gap_type": "indirect", "valence_top_at": "Γ", "conduction_bottom_at": "near k = (0.32, 1, 0.25)", "least_direct_gap_eV": 1.18, "least_direct_gap_at": "Γ", "band_gap_with_spin_orbit_eV": 0.93}, "structure": {"cell": {"a": 6.025, "b": 13.253, "c": 6.741}, "sites": [["K", "4g", 0, 0.25, 0.2674], ["Ag", "4c", 0, 0, 0], ["Si", "4b", 0.25, 0, 0.5], ["As", "8m", 0, 0.0998, 0.6877]], "relaxed_in": "r²SCAN+rVV10", "starting_structure": "a calculated one from the Alexandria database"}, "ground_state": {"method": "r²SCAN+rVV10", "program": "dft", "energy_above_hull_meV_per_atom": 75, "band_gap_eV": 0.59, "magnetic_order": "none"}, "notes_on_the_results": {"notes": ["Spin–orbit coupling doesn't change the gap in r²SCAN on this structure, and so is taken not to change HSE06's."]}, "run_times": {"this_property": ["HSE06 single point with band energies (10 atoms, 48 k-points, bands at 3 k-points): 27 s on 16 vCPUs (Intel Xeon).", "r²SCAN single point, 2 runs (10 atoms): 9 s (36 k-points) and 17 s (144 k-points) on 4 vCPUs (Intel Xeon).", "r²SCAN single point with band energies (10 atoms, 96 k-points, bands at 84 k-points): 14 s on 16 vCPUs (Intel Xeon).", "r²SCAN single point with band energies (10 atoms, 96 k-points, bands at 15 k-points): 15 s on 4 vCPUs (Intel Xeon).", "r²SCAN+SOC single point with band energies (10 atoms, 48 k-points, with a search for the band edges over many further k-points): 20 s on 16 vCPUs (Intel Xeon).", "Together these used 19 vCPU-minutes.", "Of these, the runs added for a study of the band edges with spin–orbit coupling (methods run: r²SCAN, r²SCAN+SOC) used 12 vCPU-minutes.", "A calculation may also rest on runs that weren't added for it."]}}